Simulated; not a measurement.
{"formula": "C2H5ClN6PbS", "space_group": "P2_1/c", "property": "spin–orbit splittings at the band edges", "method": {"name": "r²SCAN with spin–orbit coupling", "program": "dft", "known_error": "In our tests on 11 semiconductors with no atom heavier than tellurium, r²SCAN's split-off energies were typically 5% under the measured ones (in Carrier and Wei, arXiv:cond-mat/0403409), while its gaps are usually too narrow, and its spin splittings have had only one test against measurement (Sakano et al., arXiv:1205.3005)."}, "notes": ["The bands, and so the gap, were made self-consistent with spin–orbit coupling, with no atom moved.", "The crystal has an inversion, which with time reversal keeps every level twofold, so no band's spins are split.", "Coordinates of k are in the reciprocal axes of the conventional cell.", "The remaining notes are on the crystal's structure and ground state.", "Without spin–orbit coupling, the gap in r²SCAN+rVV10 of a halide of Tl or Pb is typically about 10% too narrow.", "With spin–orbit coupling a gap in r²SCAN+rVV10 is usually too narrow, so it needn't be nearer the real one than the gap without."], "caution": "The crystal's structure or ground state is in some doubt; see the notes after the results.", "values": {"r²SCAN_gap_without_the_coupling_eV": 3.47, "r²SCAN_gap_with_the_coupling_eV": 3.12, "valence_top_at": "zone-boundary point k = (0.5, 0, 0)", "conduction_bottom_at": "near k = (0.42, 0, −0.08)", "valence_spin_splitting_meV": 0, "valence_spin_splitting_coefficient_α_eV_Å": 0, "conduction_spin_splitting_meV": 0, "conduction_spin_splitting_coefficient_α_eV_Å": 0}, "structure": {"cell": {"a": 9.494, "b": 11.341, "c": 7.449, "beta": 107.09}, "sites": [["Pb", "4e", 0.1589, 0.1626, 0.4313], ["C", "4e", 0.1203, 0.7404, 0.9232], ["C", "4e", 0.269, 0.6059, 0.8708], ["N", "4e", 0.0695, 0.636, 0.9521], ["N", "4e", 0.1648, 0.5509, 0.9226], ["N", "4e", 0.2483, 0.7238, 0.8734], ["N", "4e", 0.3373, 0.6919, 0.3236], ["N", "4e", 0.3658, 0.0657, 0.2845], ["N", "4e", 0.3848, 0.5551, 0.8309], ["H", "4e", 0.2729, 0.6189, 0.2811], ["H", "4e", 0.3388, 0.0757, 0.1416], ["H", "4e", 0.4192, 0.6683, 0.4421], ["H", "4e", 0.4633, 0.1073, 0.3429], ["H", "4e", 0.445, 0.6041, 0.7643], ["S", "4e", 0.0421, 0.6249, 0.4325], ["Cl", "4e", 0.3521, 0.123, 0.8298]], "relaxed_in": "r²SCAN+rVV10", "starting_structure": "a measured one from the Crystallography Open Database"}, "ground_state": {"method": "r²SCAN+rVV10", "program": "dft", "energy_above_hull_meV_per_atom": 268, "magnetic_order": "none"}, "notes_on_the_results": {"notes": ["Without the coupling, neither edge is a threefold level that lies clear of the other bands, so no split-off energy is given.", "The remaining notes are on the crystal's structure and ground state.", "The ground state's band edges weren't searched for again with spin–orbit coupling, so its gap with that may be too wide."]}, "run_times": {"this_property": ["r²SCAN single point, 2 runs (64 atoms): 9 s (12 k-points) and 22 s (48 k-points) on 16 vCPUs (AMD EPYC).", "r²SCAN single point with band energies, 4 runs (64 atoms, 12 k-points): from 13 s (bands at 10 k-points) to 43 s (bands at 64 k-points) on 16 vCPUs (AMD EPYC), summing to 1.7 min.", "r²SCAN+SOC single point with band energies (64 atoms, 12 k-points, with a search for the band edges over many further k-points): 42 s on 16 vCPUs (AMD EPYC).", "Together these used 47 vCPU-minutes."]}}